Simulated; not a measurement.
{"formula": "La2IrPd3Sn4", "space_group": "P-4m2", "property": "relaxed structure and formation energy", "method": {"name": "r²SCAN", "program": "dft", "known_error": "On alloys and other crystals with few anions or none in our tests, it missed measured formation enthalpies by 0.05 eV per atom and volumes by 1.5% on average. Its competing phases and elements may have used any of our builds. Put on one zero, their energies agreed within 0.13 meV per atom in nine of ten, but about one magnetic run in fifty ended in another state."}, "notes": ["A learned potential took the relaxation's first steps, and DFT finished it. No distortion of lower symmetry was looked for, except any that an order of spins or orbitals brings, so the crystal may be unstable against one.", "The values with spin–orbit coupling rest on a further run, with no atom moved. All the others leave it out.", "The hull is built from a list of measured and predicted phases of these elements, in the same method. Most of those were relaxed by a learned potential and then loosely by DFT, which in a few left the potential's cell as it was.", "In our tests the cohesive energies of 22 transition metals missed by 0.4 eV per atom on average, and a compound carries its elements' errors in proportion.", "The states at the Fermi level are averaged over about 0.1 eV.", "A label such as Pd1 counts that element's sites, in the structure's order.", "The formation energy is relative to double hcp La, fcc Ir, fcc Pd (ferromagnetic in r²SCAN, unlike the real metal; the moments lower that metal by about 10 meV per Pd atom) and grey Sn.", "Our list of phases has no other structure of this formula, so none was compared.", "r²SCAN puts grey tin, the reference for Sn, about 0.1 eV per atom too far below white tin, the metal (against the real difference in Mehl et al., arXiv:2010.07168). So a metal's formation energy can be about 0.1 eV too high for each Sn atom, as our fit to measured intermetallics also finds, with a wide scatter. That changes its energy above the hull only where elemental Sn is a competing phase."], "values": {"formation_energy_eV_per_atom": -0.797, "energy_above_hull_meV_per_atom": 29, "cohesive_energy_eV_per_atom": 4.83, "band_gap_eV": 0.0, "states_at_fermi_level_per_eV_per_atom": 0.54, "unenhanced_sommerfeld_coefficient_mJ_per_K2_per_mol_of_atoms": 1.26, "density_g_per_cm3": 9.32, "volume_Å3_per_atom": 22.53, "magnetic_order": "none", "formation_energy_with_spin_orbit_eV_per_atom": -0.794, "band_gap_with_spin_orbit_eV": 0.0, "states_at_fermi_level_with_spin_orbit_per_eV_per_atom": 0.54, "dimensions_of_bonding": 3, "is_polar": false, "nearest_neighbours_Å": {"Pd–Sn": 2.61, "Ir–Sn": 2.66, "La–Ir": 3.47}, "neighbours": {"La": "2 Ir at 3.47 Å, 6 Pd (2 at 3.47 and 4 at 3.51 Å) and 8 Sn (4 at 3.48 and 4 at 3.59 Å) [1 more Sn at 3.95 Å]", "Ir": "4 Sn at 2.66 Å, 4 Pd at 3.24 Å and 4 La at 3.47 Å", "Pd1": "4 Sn at 2.66 Å, 4 Ir at 3.24 Å and 4 La at 3.47 Å", "Pd2": "5 Sn (1 at 2.61 and 4 at 2.69 Å) and 4 La at 3.51 Å", "Sn1 and Sn2": "4 Pd at 2.69 Å, 4 Sn at 3.24 Å and 4 La at 3.59 Å [distorted cuboctahedron]", "Sn3": "3 Pd (1 at 2.61 and 2 at 2.66 Å), 2 Ir at 2.66 Å and 4 La at 3.48 Å [1 more La at 3.95 Å]"}, "lowest_mixture_of_other_formulas": [{"formula": "LaPd2Sn2", "space_group": "P4/nmm", "share_of_atoms": 0.5, "formation_energy_eV_per_atom": -0.861, "structure_is_by_analogy": true}, {"formula": "LaIrPdSn2", "space_group": "P2_1/m", "share_of_atoms": 0.5, "formation_energy_eV_per_atom": -0.792, "structure_is_from": "OQMD"}], "energy_above_that_mixture_meV_per_atom": 29}, "structure": {"cell": {"a": 4.579, "c": 10.744}, "sites": [["La", "2g", 0, 0.5, 0.2428], ["Ir", "1a", 0, 0, 0], ["Pd", "1b", 0.5, 0.5, 0], ["Pd", "2g", 0, 0.5, 0.6314], ["Sn", "1c", 0.5, 0.5, 0.5], ["Sn", "1d", 0, 0, 0.5], ["Sn", "2g", 0, 0.5, 0.8747]], "relaxed_in": "r²SCAN", "before_relaxation": {"source": "a calculated one from the Alexandria database", "space_group": "P-4m2", "cell": {"a": 4.606, "c": 10.802}, "sites": [["La", "2g", 0, 0.5, 0.2405], ["Ir", "1a", 0, 0, 0], ["Pd", "1b", 0.5, 0.5, 0], ["Pd", "2g", 0, 0.5, 0.6325], ["Sn", "1c", 0.5, 0.5, 0.5], ["Sn", "1d", 0, 0, 0.5], ["Sn", "2g", 0, 0.5, 0.8747]]}}, "notes_on_the_results": {"notes": ["No lower state came from starting with parallel or opposed spins."]}, "run_times": {"relaxation_and_ground_state": ["The learned potential PET-MAD, first guess at the structure, which DFT may not use (10 atoms): 11 s on 4 vCPUs (AMD EPYC).", "r²SCAN single point, 8 runs: from 13 s (10 atoms, 144 k-points, light settings) to 59 s (20 atoms, 72 k-points, spin-polarised, light settings) on 4 vCPUs (AMD EPYC), summing to 4.1 min.", "r²SCAN single point (20 atoms, 72 k-points, spin-polarised, light settings): 24 s on 16 vCPUs (AMD EPYC).", "r²SCAN relaxation (10 atoms, 192 k-points, 6 steps): 14 s on 16 vCPUs (AMD EPYC).", "r²SCAN single point with band energies (10 atoms, 196 k-points, bands at 121 k-points): 17 s on 16 vCPUs (AMD EPYC).", "r²SCAN single point with density of states (10 atoms, 147 k-points, 1,176-point k-mesh for the density of states): 14 s on 16 vCPUs (AMD EPYC).", "r²SCAN+SOC single point with density of states (10 atoms, 147 k-points, 1,176-point k-mesh for the density of states): 46 s on 16 vCPUs (AMD EPYC).", "Together these used 48 vCPU-minutes."]}}